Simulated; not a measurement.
{"formula": "Na2B2S7", "space_group": "C2/c", "property": "electric field gradients and quadrupole couplings", "method": {"name": "r²SCAN", "program": "dft", "known_error": "In our tests on 74 crystals, 83 quadrupole couplings of various elements lay typically 10% from the measured ones, and within 25% four times in five, though small ones can be far off."}, "notes": ["The gradients are for atoms at rest. Vzz is the tensor's principal value of largest size. A coupling is the size of eQVzz/h, for the isotope's tabulated quadrupole moment Q (Stone, IAEA, INDC(NDS)-0833, 2021). A site's number counts its element's sites in the structure's order.", "The remaining notes are on the crystal's structure and ground state.", "The gap in r²SCAN is typically 20 to 30% too narrow, by our tests."], "caution": "Some of these results are doubtful; see the notes after them.", "values": {"sites": {"Na": {"Vzz_1e21_V_per_m2": -0.33, "asymmetry": 0.38, "isotope": "23Na", "quadrupole_coupling_size_MHz": 0.826, "highest_NQR_line_MHz": 0.423}, "B": {"Vzz_1e21_V_per_m2": -0.136, "asymmetry": 0.97, "Vzz_axis": "at 26° to its shortest bond (to S)", "isotope": "11B", "quadrupole_coupling_size_MHz": 0.133, "highest_NQR_line_MHz": 0.076}, "S1": {"Vzz_1e21_V_per_m2": 12.3, "asymmetry": 0.88, "isotope": "33S", "quadrupole_coupling_size_MHz": 20.6, "highest_NQR_line_MHz": 11.5}, "S2": {"Vzz_1e21_V_per_m2": 23.8, "asymmetry": 0.75, "isotope": "33S", "quadrupole_coupling_size_MHz": 40.0, "highest_NQR_line_MHz": 21.8}, "S3": {"Vzz_1e21_V_per_m2": 24.2, "asymmetry": 0.71, "isotope": "33S", "quadrupole_coupling_size_MHz": 40.6, "highest_NQR_line_MHz": 21.9}, "S4": {"Vzz_1e21_V_per_m2": 23.0, "asymmetry": 0.83, "isotope": "33S", "quadrupole_coupling_size_MHz": 38.5, "highest_NQR_line_MHz": 21.4}}}, "structure": {"cell": {"a": 14.122, "b": 6.433, "c": 11.287, "beta": 120.62}, "sites": [["Na", "8f", 0.1052, 0.2292, 0.0352], ["B", "8f", 0.1177, 0.2845, 0.351], ["S", "4e", 0, 0.4774, 0.25], ["S", "8f", 0.0813, 0.0112, 0.2729], ["S", "8f", 0.1296, 0.3097, 0.5262], ["S", "8f", 0.2399, 0.3834, 0.3389]], "relaxed_in": "r²SCAN", "starting_structure": "a guess, made by putting other elements into another crystal's structure, and relaxing or resizing it with learned potentials"}, "ground_state": {"method": "r²SCAN", "program": "dft", "energy_above_hull_meV_per_atom": 1, "magnetic_order": "none"}, "notes_on_the_results": {"notes": ["By Löwdin's projections, B's p orbital along the axis of Vzz holds 0.80 electrons, and the two across it 0.78 each on average. These counts move charge from anions to cations, so they compare only between sites with like neighbours, and to about 0.03 electron. In our tests an imbalance of under 0.2 electron followed the gradient poorly.", "Where the asymmetry is near 1, Vzz's sign and axis say little."]}, "run_times": {"this_property": ["r²SCAN single point with electric field gradients (22 atoms, 100 k-points): 9 s on 16 vCPUs (Intel Xeon).", "r²SCAN single point (22 atoms, 100 k-points): 13 s on 16 vCPUs (Intel Xeon).", "Together these used 5.9 vCPU-minutes."]}}